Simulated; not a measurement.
{"formula": "MgNpS3", "space_group": "P2_1/m", "property": "band gap", "method": {"name": "HSE06, without phonons or spin–orbit coupling", "program": "dft", "known_error": "We have no test on such magnets, and in our tests on four magnetic dioxides of actinides HSE06 missed the measured gap by 0.3 eV on average."}, "notes": ["Whether the gap is direct is judged in the zone of the magnetic cell, which is twice as large as the crystal's primitive cell and folds its bands.", "Spin–orbit coupling, which is left out, splits a partly filled f shell, and may change this gap markedly.", "The remaining notes are on the crystal's structure and ground state.", "A partly filled 5f shell has several states in r²SCAN, and a calculation can end in one that is up to 0.1 eV per atom above the lowest, with another gap and another ranking of the magnetic orders.", "The ground state's moments on neptunium are the spins alone, without the orbital moments that spin–orbit coupling brings. The real moments on neptunium, and their order, may be quite different, or they may vanish.", "r²SCAN puts the filled 5f levels of neptunium too high and the empty ones too low, so the real gap may be much wider than r²SCAN's.", "r²SCAN can choose the wrong magnetic order, or give one to a crystal that really has none."], "structure": {"cell": {"a": 7.287, "b": 3.813, "c": 7.585, "beta": 95.39}, "sites": [["Mg", "2e", 0.1334, 0.25, 0.1637], ["Np", "2e", 0.6213, 0.25, 0.2711], ["S", "2e", 0.1033, 0.25, 0.8264], ["S", "2e", 0.3085, 0.25, 0.4703], ["S", "2e", 0.618, 0.25, 0.8812]], "relaxed_in": "r²SCAN", "starting_structure": "a calculated one from the Alexandria database"}, "values": {"band_gap_eV": 1.15, "gap_type": "indirect", "least_direct_gap_eV": 1.22, "band_gap_with_spin_orbit_eV": null}, "ground_state": {"method": "r²SCAN", "program": "dft", "energy_above_hull_meV_per_atom": 63, "band_gap_eV": 0.36, "band_gap_with_spin_orbit_eV": 0.4, "magnetic_order": "antiferromagnetic"}, "notes_on_the_results": {"notes": ["HSE06 with spin–orbit coupling isn't set up here for magnets. The change that the coupling makes in r²SCAN would leave a gap of 1.19 eV, but what it does to this partly filled shell there needn't hold in HSE06."]}, "run_times": {"this_property": ["HSE06 single point with band energies, 2 runs (20 atoms, 3×3×3 k-mesh, bands at 9 k-points, spin-polarised): 18 to 24 min each on 16 vCPUs.", "PBEsol+U single point, 2 runs (20 atoms, 8 k-points, spin-polarised): 20 s to 4.3 min each on 4 vCPUs (Intel Xeon).", "PBEsol+U search for the lowest filling of the orbitals (20 atoms, 8 k-points, spin-polarised, light settings): 4.8 min on 4 vCPUs (Intel Xeon).", "Together these used 12 vCPU-hours."]}}